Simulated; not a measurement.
{"formula": "Mn2CoIr9", "space_group": "P4/mmm", "property": "altermagnetism and spin splitting", "method": {"name": "r²SCAN", "program": "dft", "known_error": "Its classing of a given order agreed with a second analysis for all 137 antiferromagnets in our tests, so it is as sure as the calculated order and structure."}, "notes": ["In the calculated order, spins are opposed in all of the Co–Mn pairs at 3.79 Å and in none of the Co–Co pairs at 3.81 Å. The real crystal's pattern can be another.", "The values leave out spin–orbit coupling.", "The remaining notes are on the crystal's structure and ground state.", "r²SCAN puts the magnetic metals Cr, Fe and Co too low in energy beside many of their compounds, so one that has been made can seem unstable, most of all where that element is among its competing phases.", "r²SCAN can give a metal moments that are too large, or that the real one lacks, and can choose the wrong order."], "structure": {"cell": {"a": 3.805, "c": 11.431}, "sites": [["Mn", "2g", 0, 0, 0.3314], ["Co", "1a", 0, 0, 0], ["Ir", "1c", 0.5, 0.5, 0], ["Ir", "2e", 0, 0.5, 0.5], ["Ir", "2h", 0.5, 0.5, 0.333], ["Ir", "4i", 0, 0.5, 0.1643]], "relaxed_in": "r²SCAN", "starting_structure": "a calculated one from the Alexandria database"}, "values": {"is_altermagnet": false, "largest_spin_moment_within_a_sphere_μB": 3.41}, "ground_state": {"method": "r²SCAN", "program": "dft", "energy_above_hull_meV_per_atom": 30, "magnetic_order": "antiferromagnetic"}, "notes_on_the_results": {"notes": ["It isn't an altermagnet, since a translation takes one spin's atoms to the other's, which makes the two spins' bands the same at every k-point. None of the orders that were searched is one."]}}